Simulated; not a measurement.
{"formula": "AgMo2O2(PO4)(P2O7)", "space_group": "P2_1/c", "property": "relaxed structure and formation energy", "method": {"name": "r²SCAN+U (U = 2.7 eV on Mo)", "program": "dft", "known_error": "On oxides and halides with a U in our tests, it missed measured formation enthalpies by 0.03 eV per atom and volumes by 1% on average. Its competing phases and elements may have used any of our builds. Put on one zero, their energies agreed within 0.13 meV per atom in nine of ten, but about one magnetic run in fifty ended in another state."}, "notes": ["A learned potential took the relaxation's first steps, and DFT finished it. No distortion of lower symmetry was looked for, except any that an order of spins or orbitals brings, so the crystal may be unstable against one.", "The hull is built from a list of measured and predicted phases of these elements, in the same method. Most of those were relaxed by a learned potential and then loosely by DFT, which in a few left the potential's cell as it was.", "The energies of the metals with a U, and of O₂, F₂ and Cl₂, each have a shift that is fitted to measured formation enthalpies.", "A label such as Mo1 counts that element's sites, in the structure's order.", "The formation energy is relative to fcc Ag, Mo's fitted energy, black P (measured enthalpies usually start from red P or else from white P, which lies higher) and O₂'s fitted energy.", "Our list of phases has no other structure of this formula, so none was compared.", "The gap in r²SCAN+U may be too narrow, but a U on Mo or W can also open a gap in a crystal that is really a metal.", "r²SCAN+U can choose the wrong magnetic order, or give one to a crystal that really has none.", "A U can give moments to a compound with one d electron that really has none, as it does the metal SrVO₃, and VO₂, whose ions really pair."], "caution": "Some of these results are doubtful; see the notes after them.", "values": {"formation_energy_eV_per_atom": -2.137, "energy_above_hull_meV_per_atom": 0, "band_gap_eV": 2.2, "gap_is_direct": false, "least_direct_gap_eV": 2.44, "density_g_per_cm3": 3.98, "volume_Å3_per_atom": 13.18, "magnetic_order": "ferrimagnetic", "kind_of_order_is_decided_in_this_method": true, "net_moment_μB_per_formula_unit": 0.0, "dimensions_of_bonding": 3, "is_polar": false, "nearest_neighbours_Å": {"P–O": 1.5, "Mo–O": 1.67, "Ag–O": 2.39}, "neighbours": {"Ag": "6 O at 2.39 to 2.81 Å [1 more O at 3.03 Å]", "Mo1 and Mo2": "6 O (1 at 1.67 and 5 at 2.00 to 2.27 Å) [MoO₆ octahedron, uneven bonds, angles 79 to 101°]", "P1, P2 and P3": "4 O at 1.50 to 1.63 Å", "O1": "1 P at 1.53 Å, 1 Mo at 2.03 Å (P–O–Mo 144°) and 1 Ag at 2.81 Å", "O2, O3, O4, O8, O11, O12 and O13": "1 P at 1.50 to 1.53 Å and 1 Mo at 2.00 to 2.16 Å (P–O–Mo 134 to 155°)", "O5 and O7": "1 Mo at 1.67 Å and 1 Ag at 2.41 to 2.52 Å (Mo–O–Ag 138 to 159°)", "O6": "2 P at 1.60 and 1.63 Å (128° apart) and 1 Ag at 2.61 Å", "O9 and O10": "1 P at 1.52 to 1.56 Å, 1 Mo at 2.03 to 2.27 Å and 1 Ag at 2.39 to 2.46 Å"}, "shortest_distances_of_other_pairs_Å": {"Ag–Mo": 3.92}, "lowest_mixture_of_other_formulas": [{"formula": "MoO(PO4)", "space_group": "P4/n", "share_of_atoms": 0.737, "formation_energy_eV_per_atom": -2.251, "structure_is_from": "the Materials Project"}, {"formula": "AgPO3", "space_group": "P2_1/c", "share_of_atoms": 0.263, "formation_energy_eV_per_atom": -1.797, "structure_is_from": "the Materials Project"}], "energy_above_that_mixture_meV_per_atom": -6}, "measured": ["Measured at an unlisted temperature: a = 6.376 Å, b = 22.173 Å, c = 8.718 Å and β = 126.10° (Comptes Rendus de l'Academie des Sciences, Serie IIb: Mecanique, Physique, Chimie, Astronomie 319, 47, 1994; COD 1001628). The relaxed volume is 0.6% larger. In the measured cell, the relaxed fractional coordinates put every atom within 0.16 Å of its measured place.", "Measured: volume 13.10 Å³/atom (diffraction)."], "structure": {"cell": {"a": 6.398, "b": 22.348, "c": 8.688, "beta": 126.24}, "sites": [["Ag", "4e", 0.0406, 0.1303, 0.2008], ["Mo", "4e", 0.255, 0.7091, 0.0376], ["Mo", "4e", 0.4464, 0.0635, 0.7201], ["P", "4e", 0.0209, 0.0993, 0.799], ["P", "4e", 0.3557, 0.2041, 0.5863], ["P", "4e", 0.4674, 0.5831, 0.3462], ["O", "4e", 0.0608, 0.21, 0.4599], ["O", "4e", 0.0596, 0.6602, 0.7935], ["O", "4e", 0.1341, 0.0581, 0.7264], ["O", "4e", 0.1861, 0.5666, 0.7002], ["O", "4e", 0.1925, 0.7224, 0.4424], ["O", "4e", 0.2464, 0.1132, 0.0192], ["O", "4e", 0.2799, 0.06, 0.4826], ["O", "4e", 0.3159, 0.6243, 0.1774], ["O", "4e", 0.3635, 0.5783, 0.4642], ["O", "4e", 0.4204, 0.1894, 0.4438], ["O", "4e", 0.445, 0.1534, 0.7317], ["O", "4e", 0.484, 0.0231, 0.2092], ["O", "4e", 0.4932, 0.2381, 0.1903]], "relaxed_in": "r²SCAN+U (U = 2.7 eV on Mo)", "before_relaxation": {"source": "a measured one from the Crystallography Open Database", "space_group": "P2_1/c", "cell": {"a": 6.376, "b": 22.173, "c": 8.718, "beta": 126.1}, "sites": [["Ag", "4e", 0.0488, 0.1268, 0.1965], ["Mo", "4e", 0.2614, 0.7091, 0.0447], ["Mo", "4e", 0.4525, 0.0623, 0.7229], ["P", "4e", 0.021, 0.0998, 0.7945], ["P", "4e", 0.3501, 0.2038, 0.5792], ["P", "4e", 0.4699, 0.5839, 0.3523], ["O", "4e", 0.0553, 0.2105, 0.455], ["O", "4e", 0.0666, 0.6603, 0.8019], ["O", "4e", 0.1356, 0.0579, 0.7236], ["O", "4e", 0.1807, 0.5667, 0.698], ["O", "4e", 0.1998, 0.7228, 0.4467], ["O", "4e", 0.2484, 0.1162, 0.0116], ["O", "4e", 0.2929, 0.0539, 0.4891], ["O", "4e", 0.3172, 0.6239, 0.1812], ["O", "4e", 0.3589, 0.579, 0.4654], ["O", "4e", 0.4128, 0.1889, 0.4359], ["O", "4e", 0.4394, 0.1524, 0.7228], ["O", "4e", 0.4689, 0.0236, 0.1948], ["O", "4e", 0.4913, 0.2386, 0.1857]]}}, "notes_on_the_results": {"notes": ["Through its 6 O, Ag shares an edge with 1 P, and corners with 5 Mo and 3 P. Through its 6 O, Mo1 shares corners with 3 Ag and 5 P. Through its 6 O, Mo2 shares corners with 2 Ag and 5 P. Through its 4 O, P1 shares corners with 1 Ag, 3 Mo and 1 P (P–O–P 128°). Through its 4 O, P2 shares an edge with 1 Ag, and corners with 4 Mo. Through its 4 O, P3 shares corners with 2 Ag, 3 Mo and 1 P (P–O–P 128°).", "The relaxed crystal is itself among the listed phases, one from the Materials Project, and the Materials Project or the COD lists a sample in its space group.", "Its opposed Mo moments are equal, as in an antiferromagnet, and it counts as ferrimagnetic only because no symmetry relates their sites.", "Occupations of the d shells' natural orbitals, out of 1 for each spin, with U = 2.7 eV on Mo: Mo1, majority 0.97, 0.41, 0.37 × 2, 0.31 and minority 0.38, 0.32, 0.30, 0.29, 0.17; Mo2, majority 0.97, 0.41, 0.37 × 2, 0.31 and minority 0.38, 0.32, 0.31, 0.30, 0.16.", "The electrons with a U may settle in several states, and this is the lowest that a search found in this cell.", "The band gap runs from the top of the valence bands at Γ in the spin of the positive moments to the bottom of the conduction bands at a point near k = (0.5, 0.05, −0.34) in the other. The least direct gap within one spin lies at Γ. Here k is in the reciprocal axes of the conventional cell."]}, "run_times": {"relaxation_and_ground_state": ["The learned potential PET-MAD, first guess at the structure, which DFT may not use (76 atoms): 22 s on 4 vCPUs (Intel Xeon).", "r²SCAN+U single point, 53 runs: from 17 s (76 atoms, 12 k-points, light settings) to 2.8 min (76 atoms, 40 k-points, spin-polarised) on 16 vCPUs, summing to 49 min.", "r²SCAN+U search for the lowest filling of the orbitals, 2 runs (76 atoms, 6 k-points, spin-polarised, light settings): 40 s to 3.6 min each on 16 vCPUs (AMD EPYC).", "r²SCAN+U relaxation (76 atoms, 12 k-points, spin-polarised, 10 steps): 1.8 min on 16 vCPUs (AMD EPYC).", "r²SCAN+U single point with band energies, 3 runs (76 atoms, 40 k-points, spin-polarised): from 1.7 min (bands at 10 k-points) to 4.1 min (bands at 43 k-points) on 16 vCPUs (AMD EPYC), summing to 8.8 min.", "Together these used 17 vCPU-hours."]}}